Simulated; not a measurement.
{"formula": "ZnBe2Se3", "space_group": "Cc", "property": "relaxed structure and formation energy", "method": {"name": "r²SCAN", "program": "dft", "known_error": "On compounds other than oxides and halides in our tests, it missed measured formation enthalpies by 0.06 eV per atom and volumes by 1.6% on average. Its competing phases and elements may have used any of our builds. Put on one zero, their energies agreed within 0.13 meV per atom in nine of ten, but about one magnetic run in fifty ended in another state."}, "notes": ["A learned potential took the relaxation's first steps, and DFT finished it. No distortion of lower symmetry was looked for, except any that an order of spins or orbitals brings, so the crystal may be unstable against one.", "The hull is built from a list of measured and predicted phases of these elements, in the same method. Most of those were relaxed by a learned potential and then loosely by DFT, which in a few left the potential's cell as it was.", "A label such as Be1 counts that element's sites, in the structure's order.", "The formation energy is relative to hcp Zn, hcp Be and trigonal Se.", "Our list of phases has no other structure of this formula, so none was compared.", "The gap in r²SCAN is typically 20 to 30% too narrow, by our tests."], "values": {"formation_energy_eV_per_atom": -0.895, "energy_above_hull_meV_per_atom": 14, "cohesive_energy_eV_per_atom": 3.67, "band_gap_eV": 3.12, "gap_is_direct": false, "least_direct_gap_eV": 3.4, "density_g_per_cm3": 4.69, "volume_Å3_per_atom": 18.9, "magnetic_order": "none", "dimensions_of_bonding": 3, "is_polar": true, "nearest_neighbours_Å": {"Be–Se": 2.22, "Zn–Se": 2.42}, "neighbours": {"Zn": "4 Se (1 at 2.42, 1 at 2.43 and 2 at 2.44 Å) [ZnSe₄ tetrahedron, angles 106 to 112°]", "Be1": "4 Se (1 at 2.22, 1 at 2.25 and 2 at 2.26 Å) [BeSe₄ tetrahedron, angles 105 to 113°]", "Be2": "4 Se (1 at 2.23, 1 at 2.24 and 2 at 2.27 Å) [BeSe₄ tetrahedron]", "Se1": "3 Be (1 at 2.24 and 2 at 2.26 Å) and 1 Zn at 2.43 Å", "Se2": "3 Be (1 at 2.25 and 2 at 2.27 Å) and 1 Zn at 2.44 Å", "Se3": "2 Be at 2.22 and 2.23 Å and 2 Zn at 2.42 and 2.44 Å"}, "shortest_distances_of_other_pairs_Å": {"Zn–Be": 3.72, "Be–Be": 3.72, "Zn–Zn": 3.79}, "lowest_mixture_of_other_formulas": [{"formula": "BeSe", "space_group": "F-43m", "share_of_atoms": 0.667, "formation_energy_eV_per_atom": -0.939, "structure_is_from": "the Materials Project"}, {"formula": "ZnSe", "space_group": "F-43m", "share_of_atoms": 0.333, "formation_energy_eV_per_atom": -0.851, "structure_is_from": "the Materials Project"}], "energy_above_that_mixture_meV_per_atom": 14}, "structure": {"cell": {"a": 6.517, "b": 11.322, "c": 6.505, "beta": 109.1}, "sites": [["Zn", "4a", 0, 0.0863, 0], ["Be", "4a", -0.0002, 0.4167, 0.0014], ["Be", "4a", 0.002, 0.2543, 0.502], ["Se", "4a", 0.1047, 0.4183, 0.3682], ["Se", "4a", 0.1349, 0.2621, 0.8701], ["Se", "4a", 0.1394, 0.0951, 0.3934]], "relaxed_in": "r²SCAN", "before_relaxation": {"source": "a calculated one from the Alexandria database", "space_group": "Cc", "cell": {"a": 6.558, "b": 11.398, "c": 6.544, "beta": 109.08}, "sites": [["Zn", "4a", 0, 0.0867, 0], ["Be", "4a", 0, 0.4167, 0.0008], ["Be", "4a", 0.0021, 0.2547, 0.5015], ["Se", "4a", 0.1029, 0.4185, 0.367], ["Se", "4a", 0.1358, 0.2631, 0.8691], ["Se", "4a", 0.1408, 0.096, 0.3948]]}}, "notes_on_the_results": {"notes": ["Through its 4 Se, Zn shares corners with 2 Zn (Zn–Se–Zn 103°) and 10 Be. Through its 4 Se, each Be shares corners with 5 Zn and 7 Be (Be–Se–Be 112 to 116°).", "No moments survive from a start with parallel spins.", "The band gap is indirect, from Γ to the zone-boundary point k = (0, 1, 0). The least direct gap lies at the zone-boundary point k = (0, 1, 0). Here k is in the reciprocal axes of the conventional cell."]}, "run_times": {"relaxation_and_ground_state": ["The learned potential PET-MAD, first guess at the structure, which DFT may not use (12 atoms): 11 s on 4 vCPUs (Intel Xeon).", "r²SCAN single point, 2 runs (12 atoms): 19 s (36 k-points, spin-polarised) and 34 s (192 k-points) on 4 vCPUs (Intel Xeon).", "r²SCAN relaxation (12 atoms, 36 k-points, 4 steps): 14 s on 4 vCPUs (AMD EPYC).", "r²SCAN single point with band energies (12 atoms, 36 k-points, bands at 118 k-points): 26 s on 4 vCPUs (AMD EPYC 9R45).", "r²SCAN single point with band energies (12 atoms, 36 k-points, bands at 21 k-points): 5 s on 16 vCPUs (AMD EPYC).", "Together these used 8.3 vCPU-minutes."]}}